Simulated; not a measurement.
{"formula": "Hg3Tl6Se2S", "space_group": "C2/m", "property": "Bader charges", "method": {"name": "r²SCAN+rVV10, with Bader's analysis of the density", "program": "our DFT code", "known_error": "In our tests on over 100 crystals, our DFT code's and VASP's mean charges of an element differed by 0.01 e in the median, and by about 0.3 e at most, in perchlorates, where our DFT code's match a calculation with all the electrons."}, "notes": ["A Bader charge is not an oxidation state: in a salt it's usually smaller, and in an alloy it also counts how the atoms share the space.", "Our own script averages the atoms' charges, and gives any maximum of the density on a bond between two like atoms of a non-metal or metalloid to those atoms.", "Electrons between the atoms, as in an electride, count as an atom's unless the density has a maximum there.", "The values leave out spin–orbit coupling."], "caution": "The crystal's structure or ground state is in some doubt; see the notes after the results.", "values": {"mean_charges_e": {"Hg": -0.08, "Tl": 0.48, "Se": -0.84, "S": -0.94}, "mean_basin_volumes_Å3": {"Hg": 31.7, "Tl": 28.2, "Se": 32.3, "S": 28.2}}, "structure": {"cell": {"a": 7.995, "b": 13.829, "c": 6.989, "beta": 112.36}, "sites": [["Hg", "2a", 0, 0, 0], ["Hg", "4g", 0, 0.3259, 0], ["Tl", "4i", 0.254, 0, 0.7316], ["Tl", "8j", 0.2357, 0.3383, 0.7229], ["Se", "4h", 0, 0.1648, 0.5], ["S", "2d", 0, 0.5, 0.5]], "relaxed_in": "r²SCAN+rVV10", "starting_structure": "a calculated one from the Alexandria database"}, "ground_state": {"method": "r²SCAN+rVV10", "program": "our DFT code", "energy_above_hull_meV_per_atom": 48, "magnetic_order": "none"}, "notes_on_the_results": {"notes": ["The remaining notes are on the crystal's structure and ground state.", "The crystal's relaxation moved far from the starting structure."]}, "run_times": {"this_property": ["Our DFT code, r²SCAN+rVV10 single point with Bader charges (12 atoms, 270 k-points): 38 s on 16 vCPUs (Intel Xeon)."]}}